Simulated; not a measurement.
{"reaction": "[Cd(OtBu)2]2 → 2 Cd(OtBu)2", "what": "Splitting the dimer of bis(tert-butoxo)cadmium, in the gas", "ligands": {"OtBu": "tert-butoxo"}, "about": "Each species is calculated as one uncharged molecule in vacuum, in its lowest form found, whatever its form in a real solid, liquid or vapour. Molecules are chosen to fill series, and some have never been made.", "series": ["Splitting the dimer of M(OtBu)2, in the gas", "Splitting the dimer of CdZ2, in the gas"], "method": {"program": "The DFT code, in Gaussian basis sets, with all electrons and scalar relativity (X2C).", "structures": "Shapes, conformers and spins were searched with the learned potential OrbMol-v2. The lowest few of each spin were then relaxed in PBE0-D3(BJ), which also gave the harmonic vibrations. That used x2c-TZVPPall on C and H, and the energies' basis on other atoms.", "energies": "Single points on those structures, each with a search for lower electronic states, in x2c-TZVPPall (quadruple zeta from K on) with added diffuse functions, and with no counterpoise correction. Open shells are unrestricted, and so is a singlet where that lowers it. Each species has the spin that is lowest in ωB97M-V, which is the main method. ωB97M(2) is a double hybrid.", "thermal_terms": "An ideal gas at 1 bar, of rigid rotors with PBE0-D3(BJ)'s unscaled harmonic vibrations. The entropy of modes under about 100 cm⁻¹ is damped by Grimme's formula. Only one conformer counts, so entropies and free energies of floppy molecules are rough. All the methods share these terms, and the spin–orbit shift.", "charges_and_bond_orders": "Intrinsic charges and spin populations come from the DFT code's own form of intrinsic atomic orbitals, and bond orders are Wiberg–Mayer indices in similar orbitals.", "spin_orbit_coupling": "Its shift is that of self-consistent two-component PBE0, in a triple-zeta basis with spin–orbit core potentials on heavy atoms. A light degenerate radical has its first-order lowering instead, and a free F, Cl or Br atom has its hydride's shift plus that lowering (an atom's from the DFT code's built-in PBE atom)."}, "check_against_measurements": "This reaction counts as unchecked, as the check had too few cases like it. On 20 measured enthalpies of splitting dimers (halides of Li, Na, K, Al, Ga, In, Sn and Fe, and Al2Me6), ωB97M-V is off by a mean of 5 kJ/mol (3.1%), and passes the marks that were set beforehand.", "check_of_the_search": "Of 139 random reactions that were searched again, with 2.5 times the effort and other random starts, 0 of 263 species and 2 of 32 saddles came out over 4 kJ/mol lower. The largest fall in a barrier was 41 kJ/mol (13%). The reaction enthalpies moved by a mean of 0.1 kJ/mol (0.04%). That leaves out 1 whose repeat hadn't ended.", "products_less_reactants": {"enthalpy_at_298_K_kJ_per_mol": {"ωB97M-V": 173.8, "PBE0-D3(BJ)": 157.4, "r²SCAN-D4": 159.0, "ωB97M(2)": 169.8}, "agreement": "The 4 values agree on its sign. They span 16 kJ/mol, or 9% of ωB97M-V's.", "its_parts_kJ_per_mol": {"ωB97M-V electronic energy": 180.1, "spin–orbit shift": -0.2, "PBE0-D3(BJ) zero-point energy": -4.0, "heating to 298 K": -2.1}, "PBE0-D3(BJ)_entropy_at_298_K_J_per_mol_K": 207, "ωB97M-V_Gibbs_energy_at_1_bar_kJ_per_mol": {"298 K": 112, "500 K": 67, "700 K": 22}, "D3(BJ)_dispersion's_part_of_PBE0's_value_kJ_per_mol": 33.8}, "ceilings_on_the_rate": {"method": "A rough ceiling, as no path was searched: the equilibrium constant, times the rate at which the two products would rejoin if every collision of hard spheres 5 Å across did so, and at most kT/h. A barrier to rejoining, a change of spin or the need to line up makes the real rate lower, perhaps by powers of ten. It's the forward rate alone, in the high-pressure limit, so a small molecule at a reactor's pressure can be far slower, and a surface far faster. The rates aren't checked against measurements, and an error of 10 kJ/mol changes one 8-fold at 300 °C. The methods share their entropies, whose error can be tenfold too, and isn't in the spread.", "200 °C": {"log10_of_the_rate_per_s": {"ωB97M-V": 1.2, "PBE0-D3(BJ)": 3.0, "r²SCAN-D4": 2.8, "ωB97M(2)": 1.6}, "spread_across_methods_in_powers_of_ten": 1.8, "in_ωB97M-V": {"set_by": "the products' parting", "ΔH_kJ_per_mol": 171, "log10_of_the_prefactor_of_exp(−ΔH/RT)_per_s": 20.1}}, "300 °C": {"log10_of_the_rate_per_s": {"ωB97M-V": 4.6, "PBE0-D3(BJ)": 6.1, "r²SCAN-D4": 5.9, "ωB97M(2)": 5.0}, "spread_across_methods_in_powers_of_ten": 1.5, "in_ωB97M-V": {"set_by": "the products' parting", "ΔH_kJ_per_mol": 169, "log10_of_the_prefactor_of_exp(−ΔH/RT)_per_s": 20.0}}, "400 °C": {"log10_of_the_rate_per_s": {"ωB97M-V": 7.0, "PBE0-D3(BJ)": 8.3, "r²SCAN-D4": 8.1, "ωB97M(2)": 7.3}, "spread_across_methods_in_powers_of_ten": 1.3, "in_ωB97M-V": {"set_by": "the products' parting", "ΔH_kJ_per_mol": 168, "log10_of_the_prefactor_of_exp(−ΔH/RT)_per_s": 20.0}}}, "species": [{"species": "[Cd(OtBu)2]2", "name": "bis(tert-butoxo)cadmium dimer", "formula": "C16H36Cd2O4", "spin": "singlet", "starts_relaxed": {"by the learned potential": 72, "by DFT, until clearly higher": 2}, "in_PBE0-D3(BJ)": {"bonds_to_the_centre": [{"ligand": "OtBu", "count": 2, "binds": "bridging", "distances_Å": {"Cd–O": [2.09, 2.21]}, "sum_of_those_bonds'_orders": 0.48, "ligand's_intrinsic_charge_e": -0.74}, {"ligand": "OtBu", "count": 2, "distances_Å": {"Cd–O": 2.0}, "bond_order": 0.47, "relaxed_force_constant_N_per_m": 246, "ligand's_intrinsic_charge_e": -0.7}], "angles_degrees": {"O–Cd–O": [78, 118, 163]}, "distance_between_the_centres_Å": 3.306, "bond_order_between_the_centres": 0.0, "centre's_charge_e": {"intrinsic": 1.43, "Bader": 1.23}, "dipole_moment_D": 0.13, "highest_filled_level_eV": -6.81, "orbital_gap_eV": 5.61, "zero_point_energy_kJ_per_mol": 1314.4, "entropy_at_298_K_J_per_mol_K": 830, "strongest_harmonic_infrared_bands_[cm⁻¹,km/mol]": [[972, 266], [994, 200], [1211, 195], [1226, 348], [3098, 233]], "atoms_Å": "Cd 0.000 0.000 0.000; C 0.452 3.536 0.894; C -0.107 2.525 1.886; C -1.621 2.442 1.760; C 0.282 2.910 3.308; O 0.445 1.246 1.617; H 0.205 3.242 -0.131; H 0.046 4.534 1.065; H 1.540 3.593 0.985; H -2.014 1.681 2.437; H -2.094 3.396 2.001; H -1.910 2.180 0.738; H -0.119 3.890 3.571; H 1.369 2.947 3.418; H -0.112 2.177 4.014; C -3.195 -0.413 -1.155; C -2.049 -0.291 -2.155; C -2.356 -1.125 -3.395; C -1.861 1.170 -2.553; O -0.865 -0.812 -1.610; H -3.313 -1.455 -0.852; H -2.985 0.182 -0.259; H -4.142 -0.061 -1.571; H -3.272 -0.792 -3.887; H -2.471 -2.173 -3.115; H -1.530 -1.051 -4.104; H -1.021 1.263 -3.243; H -1.646 1.782 -1.668; H -2.752 1.586 -3.029; Cd 2.542 0.667 2.005; C 1.874 -2.819 -0.620; C 2.752 -1.706 -0.062; C 3.395 -0.921 -1.198; C 3.820 -2.287 0.851; O 1.922 -0.840 0.696; H 1.085 -2.411 -1.258; H 2.462 -3.520 -1.216; H 1.407 -3.371 0.198; H 3.998 -0.099 -0.801; H 4.046 -1.554 -1.805; H 2.626 -0.503 -1.852; H 4.458 -2.995 0.318; H 3.356 -2.805 1.692; H 4.465 -1.495 1.244; C 5.789 1.560 2.117; C 5.006 1.576 3.427; C 5.174 0.242 4.149; C 5.514 2.709 4.314; O 3.649 1.839 3.188; H 5.437 0.745 1.474; H 5.643 2.502 1.585; H 6.859 1.412 2.279; H 6.218 0.035 4.393; H 4.811 -0.579 3.521; H 4.594 0.245 5.073; H 4.942 2.735 5.243; H 5.381 3.665 3.806; H 6.572 2.586 4.558"}}, {"species": "Cd(OtBu)2", "name": "bis(tert-butoxo)cadmium", "formula": "C8H18CdO2", "spin": "singlet", "starts_relaxed": {"by the learned potential": 32, "by DFT, until clearly higher": 3}, "in_PBE0-D3(BJ)": {"bonds_to_the_centre": [{"ligand": "OtBu", "count": 2, "distances_Å": {"Cd–O": 1.966}, "bond_order": 0.48, "relaxed_force_constant_N_per_m": 278, "ligand's_intrinsic_charge_e": -0.68}], "angles_degrees": {"O–Cd–O": [173]}, "centre's_charge_e": {"intrinsic": 1.36, "Bader": 1.16}, "dipole_moment_D": 1.5, "highest_filled_level_eV": -7.11, "orbital_gap_eV": 6.03, "zero_point_energy_kJ_per_mol": 655.2, "entropy_at_298_K_J_per_mol_K": 518, "strongest_harmonic_infrared_bands_[cm⁻¹,km/mol]": [[990, 192], [1217, 214], [3018, 135], [3096, 188], [3134, 111]], "atoms_Å": "Cd 0.000 0.000 0.000; C 0.778 3.240 -0.256; C 1.568 2.376 0.721; C 1.987 3.207 1.929; C 2.802 1.805 0.030; O 0.760 1.337 1.225; H 1.363 4.091 -0.612; H 0.482 2.655 -1.134; H -0.127 3.617 0.225; H 1.104 3.599 2.434; H 2.622 4.045 1.633; H 2.537 2.584 2.635; H 3.344 1.150 0.714; H 3.479 2.591 -0.311; H 2.512 1.220 -0.851; C 0.797 -1.788 -2.696; C -0.226 -2.368 -1.724; C 0.476 -3.242 -0.691; C -1.256 -3.192 -2.488; O -0.946 -1.335 -1.091; H 1.554 -1.208 -2.154; H 1.322 -2.568 -3.251; H 0.303 -1.125 -3.408; H 0.990 -4.088 -1.153; H 1.228 -2.661 -0.144; H -0.249 -3.626 0.029; H -1.999 -3.590 -1.796; H -1.770 -2.562 -3.215; H -0.787 -4.025 -3.016"}}], "notes_on_the_results": {"remarks": ["The dimer is bridged by 2 OtBu."]}, "run_times": ["search over shapes, conformers and spins, with the learned potential OrbMol-v2, 2 runs (29 to 58 atoms): 145 to 729 s each on 4 vCPUs (AMD EPYC, Intel Xeon).", "PBE0-D3(BJ) relaxations and vibrations, in the DFT code (58 atoms): 953 s on 32 vCPUs (AMD EPYC).", "single points in four functionals, with PBE0's charges and bond orders, in the DFT code (58 atoms): 462 s on 32 vCPUs (AMD EPYC).", "PBE0-D3(BJ) relaxations and vibrations, in the DFT code (29 atoms): 378 s on 16 vCPUs (AMD EPYC).", "single points in four functionals, with PBE0's charges and bond orders, in the DFT code (29 atoms): 141 s on 16 vCPUs (AMD EPYC).", "PBE0 single points without and with spin–orbit coupling, in the DFT code (58 atoms): 43 s on 32 vCPUs (AMD EPYC).", "PBE0 single points without and with spin–orbit coupling, in the DFT code (29 atoms): 44 s on 8 vCPUs (AMD EPYC)."]}